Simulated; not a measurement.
{"material": "amorphous SiO₂/largely crystalline HfO₂ with an oxide layer of 50% Dy and 50% P", "family": "dipole layers between amorphous silica and largely crystalline hafnia", "design": {"dopant": "Dy", "codopant": "P", "share": 50}, "added_cations_1e14_per_cm2": {"Dy": 3.63, "P": 3.63}, "method": "Learned potentials made this structure. NEP89 quenched the two films, and PET-MAD relaxed them, and then, with every mass set to 25 u, melted the middle of the stack at 5000 K, held it at 3200 K for 4.5 ps, cooled it to 1400 K in 9 ps and then to 100 K, and relaxed it. r²SCAN in our DFT code at 500 eV (PAW, Γ point, dipole correction) then relaxed it for up to 12 steps, towards 0.12 eV/Å. Atoms tagged 0 stayed where the potentials put them, and those tagged 2 moved as one body. The undoped stacks' and crystalline oxides' values were calculated beforehand in our DFT code, with the same PAW files. A threshold shift is the vacuum step of a blank, which is the same stack with a layer of HfO₂, less this stack's. The learned potential is poor for open 4f shells, so it melted Y in place of Dy, and only the DFT relaxation tells the two apart. There Dy is trivalent, with its 4f electrons held in the core, so their levels are left out of the gap. In trials with P alone, no chain of bonds joined the silica to the hafnia in 3 of 16 cells. The shift of such a cell is that of two separate faces with the oxide between them, and not of a bonded gate stack.", "check_against_measurements": "This method missed its check: for six elements, differences between mean shifts were 0.32 V off, where 0.25 was allowed and predicting no change gives 0.44. That supports a large change's direction, and not its size. The other quantities are unchecked. Measured with Dy alone, in other stacks: about −0.25 V from a 1 nm cap, of which an unknown share reached the interface (Van Elshocht et al., Journal of Vacuum Science and Technology B 27, 209, 2009). No measured shift was compared for P.", "limits": "There is no silicon channel, gate metal or fixed charge, and the layer was put at the interface by hand. The potentials have no explicit long-range electrostatics. PET-MAD's energies favour large dipoles more than r²SCAN's do, so it probably exaggerates differences between layers. The slab's free faces can set its gap. The melt's height is fixed by an assumed volume for each oxide, which the added thickness mostly repeats.", "note": "This is one small glass. Its step scatters from glass to glass by 0.6 to 1.2 V, depending on the layer, so only the mean of many is a prediction. A state's shares are as our DFT code divides it among the atoms, and another division would give other shares.", "caution": "Some of these results are doubtful; see the notes after them.", "zero_of_the_shifts": "The blank only adds HfO₂ to HfO₂, which should shift nothing, yet its vacuum step lies 0.26 ± 0.05 V from that of the stack with no layer, for an unknown cause. So the zero of these shifts is unsure by about that much, and those from the blank were mostly more negative than the measured ones. This layer's mean shift is negative from the blank and positive from the stack with no layer, so the calculation doesn't show which way it moves a threshold.", "threshold_shift_of_all_cells_V": {"mean": -0.204, "standard_error": 0.08, "cells": 128, "mean_from_the_stack_with_no_layer": 0.061}, "r2SCAN": {"vacuum_step_hafnia_less_silica_eV": -2.383, "slab_gap_eV": 4.001, "highest_filled_state_shares": {"O": 0.95, "Si": 0.03, "Hf": 0.0, "Dy": 0.01, "P": 0.0}, "lowest_empty_state_shares": {"O": 0.39, "Si": 0.0, "Hf": 0.6, "Dy": 0.0, "P": 0.0}, "threshold_shift_V": 0.955, "largest_force_left_eV_per_angstrom": 0.069, "dopants": {"Dy": {"effective_coordination_number": 4.3, "oxygen_bond_angstrom": 2.21, "share_of_its_oxygens_on_Si": 0.28, "share_of_its_oxygens_on_Hf": 0.39}, "P": {"effective_coordination_number": 3.92, "oxygen_bond_angstrom": 1.535, "share_of_its_oxygens_on_Si": 0.13, "share_of_its_oxygens_on_Hf": 0.4}}, "Si_O_Si_bridges": 45, "oxygens_on_one_Si": 6, "O_O_bonds": 0}, "structure_from_the_learned_potentials": {"cell_angstrom": [10.5, 10.5, 30.0], "elements": "O Si Si Si O O O Si O O O Si Si O Si O Si Si Si O Si O O Si O O O Si Si O O O O O Si O O Si O O Si O O O O Si O O Si O O O O Si O Si O O O Si Si O O Si O O O O O O O O O O O O O O O Hf O O O Hf O O O Hf O O Hf O Hf O O O O Hf O O O Hf O O Hf O O Hf Hf Hf O O O Hf O Hf O O O O O Hf Hf Hf Hf O O O Hf Hf O O Hf O O O Hf Hf Hf O Hf O O O O O Dy O Dy O O O O O O O Dy Dy P P O O P P O O O O", "tags": "001111000001101110010001101001100011101001111100110101001111100011011110122121111112121212212111211222211221211221212212121221111222122211212221111111111111111111111111", "positions_angstrom": [[3.377, 3.662, 5.981], [4.443, 4.417, 6.965], [7.158, 6.553, 9.158], [1.55, 1.236, 14.24], [4.376, 9.396, 13.476], [1.763, 6.222, 11.638], [4.053, 10.207, 8.43], [3.452, 9.07, 7.427], [10.32, 10.194, 5.795], [0.429, 7.787, 7.078], [9.6, 4.135, 7.293], [3.736, 8.84, 12.127], [4.758, 0.328, 9.779], [0.727, 4.237, 5.338], [4.833, 4.139, 13.596], [0.571, 0.066, 14.72], [1.05, 7.691, 11.411], [1.226, 7.245, 8.427], [0.24, 4.218, 8.411], [3.519, 5.042, 13.252], [5.361, 7.169, 6.91], [0.87, 9.965, 8.25], [9.397, 2.346, 5.304], [8.513, 8.025, 11.427], [0.705, 1.064, 10.229], [4.699, 8.564, 6.523], [8.245, 1.835, 10.91], [9.644, 3.925, 5.706], [10.428, 0.563, 8.925], [2.078, 8.783, 12.039], [9.013, 10.405, 9.351], [4.219, 6.012, 6.842], [7.773, 5.666, 7.937], [6.551, 6.678, 5.918], [1.264, 2.067, 11.379], [4.419, 1.922, 10.011], [9.94, 3.716, 9.727], [0.819, 9.331, 6.75], [1.25, 2.644, 14.911], [2.749, 7.837, 8.265], [1.814, 3.294, 6.184], [8.259, 7.537, 9.86], [1.943, 1.314, 12.652], [3.051, 0.764, 15.031], [6.107, 4.941, 12.964], [3.348, 5.839, 11.849], [6.019, 4.172, 6.573], [0.948, 5.666, 8.523], [7.875, 0.296, 10.424], [6.394, 0.269, 9.764], [9.992, 1.498, 7.672], [10.044, 7.897, 11.989], [1.41, 1.772, 5.774], [3.71, 3.404, 9.954], [2.364, 9.515, 6.299], [7.235, 5.285, 6.428], [4.153, 7.265, 11.798], [2.219, 3.074, 10.546], [0.758, 7.851, 9.833], [9.195, 3.172, 11.093], [7.17, 5.45, 11.879], [4.112, 3.984, 8.49], [5.928, 7.349, 8.438], [10.37, 1.303, 6.09], [6.625, 5.577, 10.342], [10.466, 2.796, 12.024], [1.483, 3.366, 7.782], [7.978, 9.58, 11.54], [4.226, 9.883, 10.965], [8.373, 4.353, 11.8], [4.009, 4.77, 10.804], [8.346, 4.826, 5.311], [8.95, 5.224, 17.367], [3.396, 5.366, 22.878], [10.395, 0.116, 22.875], [5.425, 3.912, 20.409], [6.895, 7.894, 22.688], [8.496, 9.199, 20.203], [4.986, 6.74, 20.943], [3.33, 8.111, 20.602], [3.453, 1.481, 19.202], [1.528, 9.414, 20.889], [0.121, 9.525, 18.696], [10.396, 3.892, 24.264], [1.613, 6.82, 20.976], [8.644, 2.599, 24.635], [6.898, 1.078, 19.068], [1.646, 1.229, 23.158], [5.092, 9.308, 20.94], [5.145, 7.851, 24.644], [3.396, 3.891, 24.261], [6.059, 8.86, 18.718], [5.147, 1.228, 23.158], [10.408, 1.549, 18.95], [3.014, 4.457, 19.694], [5.247, 1.458, 21.031], [3.394, 2.64, 22.675], [6.723, 7.96, 20.473], [3.272, 9.487, 19.074], [1.65, 5.039, 24.695], [3.396, 0.113, 22.872], [8.646, 6.484, 23.175], [1.645, 2.598, 24.629], [0.191, 4.282, 19.466], [3.652, 2.842, 20.607], [8.646, 10.295, 24.692], [10.396, 5.368, 22.882], [4.936, 5.478, 19.02], [10.395, 9.148, 24.271], [10.377, 8.182, 20.519], [8.508, 10.146, 16.962], [5.146, 2.598, 24.63], [10.388, 2.644, 22.677], [6.98, 2.656, 20.489], [5.146, 5.038, 24.694], [1.611, 5.72, 18.922], [10.387, 7.895, 22.689], [8.643, 7.852, 24.65], [8.738, 6.83, 21.064], [6.894, 2.642, 22.676], [7.505, 0.204, 14.642], [8.645, 1.232, 23.161], [8.762, 0.21, 18.926], [5.148, 6.48, 23.172], [6.897, 3.891, 24.263], [6.921, 6.225, 19.383], [1.576, 4.997, 17.161], [4.935, 3.705, 17.739], [8.795, 5.463, 19.497], [3.396, 9.147, 24.267], [6.898, 5.367, 22.88], [1.647, 10.294, 24.689], [10.246, 2.751, 20.627], [5.145, 10.294, 24.69], [1.643, 7.852, 24.642], [8.648, 5.04, 24.696], [5.066, 0.074, 19.344], [1.691, 0.294, 19.405], [6.896, 9.146, 24.27], [1.621, 1.778, 20.974], [1.646, 6.481, 23.172], [6.897, 0.114, 22.875], [3.394, 7.892, 22.687], [8.707, 1.382, 20.93], [4.377, 0.032, 16.993], [10.336, 6.852, 19.006], [4.763, 8.139, 17.022], [7.674, 6.94, 12.31], [0.131, 9.236, 16.261], [5.634, 2.057, 15.982], [3.337, 6.917, 18.88], [4.805, 4.321, 15.26], [2.526, 9.041, 16.268], [1.85, 0.742, 17.223], [6.993, 4.121, 16.27], [7.714, 3.61, 18.644], [0.813, 3.051, 16.893], [5.361, 0.716, 14.211], [7.785, 9.563, 15.6], [5.504, 3.492, 16.355], [9.111, 2.8, 16.686], [4.901, 2.587, 13.245], [8.222, 3.898, 17.197], [2.97, 0.014, 16.411], [8.572, 3.981, 20.925], [6.465, 8.882, 15.91], [5.305, 6.212, 17.288], [8.887, 8.584, 15.176]]}, "structure_after_r2SCAN": {"cell_angstrom": [10.5, 10.5, 30.0], "elements": "O Si Si Si O O O Si O O O Si Si O Si O Si Si Si O Si O O Si O O O Si Si O O O O O Si O O Si O O Si O O O O Si O O Si O O O O Si O Si O O O Si Si O O Si O O O O O O O O O O O O O O O Hf O O O Hf O O O Hf O O Hf O Hf O O O O Hf O O O Hf O O Hf O O Hf Hf Hf O O O Hf O Hf O O O O O Hf Hf Hf Hf O O O Hf Hf O O Hf O O O Hf Hf Hf O Hf O O O O O Dy O Dy O O O O O O O Dy Dy P P O O P P O O O O", "tags": "001111000001101110010001101001100011101001111100110101001111100011011110122121111112121212212111211222211221211221212212121221111222122211212221111111111111111111111111", "positions_angstrom": [[3.377, 3.662, 5.981], [4.443, 4.417, 6.965], [7.156, 6.553, 9.15], [1.59, 1.385, 14.094], [4.338, 9.362, 13.527], [1.741, 6.254, 11.587], [4.053, 10.207, 8.43], [3.452, 9.07, 7.427], [10.32, 10.194, 5.795], [0.429, 7.787, 7.078], [9.6, 4.135, 7.293], [3.715, 8.855, 12.14], [4.74, 0.339, 9.782], [0.727, 4.237, 5.338], [4.766, 4.168, 13.508], [0.554, 0.279, 14.601], [1.029, 7.723, 11.385], [1.226, 7.245, 8.427], [0.24, 4.218, 8.411], [3.458, 5.083, 13.205], [5.361, 7.169, 6.91], [0.87, 9.965, 8.25], [9.397, 2.346, 5.304], [8.491, 8.034, 11.418], [0.719, 1.086, 10.201], [4.699, 8.564, 6.523], [8.235, 1.842, 10.911], [9.644, 3.925, 5.706], [10.428, 0.563, 8.925], [2.058, 8.804, 12.039], [9.016, 10.411, 9.371], [4.219, 6.012, 6.842], [7.773, 5.666, 7.937], [6.551, 6.678, 5.918], [1.258, 2.125, 11.309], [4.366, 1.922, 10.014], [9.921, 3.726, 9.726], [0.819, 9.331, 6.75], [1.373, 2.825, 14.718], [2.749, 7.837, 8.265], [1.814, 3.294, 6.184], [8.249, 7.541, 9.858], [2.009, 1.368, 12.528], [3.058, 0.871, 14.882], [6.065, 4.969, 12.94], [3.319, 5.874, 11.797], [6.019, 4.172, 6.573], [0.948, 5.666, 8.523], [7.864, 0.306, 10.424], [6.376, 0.299, 9.776], [9.992, 1.498, 7.672], [10.026, 7.919, 11.97], [1.41, 1.772, 5.774], [3.696, 3.422, 9.94], [2.364, 9.515, 6.299], [7.235, 5.285, 6.428], [4.134, 7.293, 11.776], [2.176, 3.158, 10.48], [0.739, 7.882, 9.814], [9.177, 3.183, 11.088], [7.155, 5.458, 11.869], [4.112, 3.984, 8.49], [5.928, 7.349, 8.438], [10.37, 1.303, 6.09], [6.62, 5.581, 10.335], [10.46, 2.803, 12.007], [1.483, 3.366, 7.782], [7.942, 9.583, 11.534], [4.242, 9.92, 11.013], [8.354, 4.357, 11.81], [4.007, 4.787, 10.791], [8.346, 4.826, 5.311], [8.796, 5.561, 17.108], [3.319, 5.632, 22.612], [10.318, 0.381, 22.609], [5.36, 4.172, 20.191], [6.818, 8.159, 22.421], [8.394, 9.443, 19.932], [4.908, 6.986, 20.688], [3.259, 8.339, 20.339], [3.369, 1.731, 18.939], [1.428, 9.669, 20.683], [0.032, 9.788, 18.498], [10.319, 4.158, 23.997], [1.541, 7.069, 20.71], [8.567, 2.864, 24.369], [6.814, 1.296, 18.814], [1.568, 1.495, 22.891], [5.046, 9.551, 20.665], [5.068, 8.117, 24.377], [3.319, 4.157, 23.994], [5.937, 9.027, 18.423], [5.07, 1.494, 22.891], [10.345, 1.829, 18.681], [2.957, 4.699, 19.427], [5.169, 1.708, 20.762], [3.317, 2.906, 22.408], [6.645, 8.207, 20.187], [3.158, 9.743, 18.892], [1.572, 5.305, 24.428], [3.318, 0.379, 22.606], [8.568, 6.75, 22.908], [1.568, 2.864, 24.362], [0.131, 4.578, 19.26], [3.589, 3.087, 20.34], [8.569, 10.561, 24.425], [10.319, 5.634, 22.616], [4.874, 5.716, 18.77], [10.317, 9.414, 24.004], [10.299, 8.432, 20.25], [8.511, 10.474, 16.712], [5.068, 2.863, 24.363], [10.311, 2.91, 22.41], [6.895, 2.91, 20.21], [5.069, 5.304, 24.427], [1.558, 5.971, 18.651], [10.309, 8.161, 22.422], [8.566, 8.118, 24.383], [8.687, 7.079, 20.794], [6.817, 2.908, 22.409], [7.585, 0.514, 14.352], [8.568, 1.497, 22.894], [8.693, 0.486, 18.698], [5.071, 6.746, 22.905], [6.82, 4.156, 23.996], [6.849, 6.443, 19.152], [1.547, 5.184, 16.927], [5.008, 3.835, 17.621], [8.739, 5.716, 19.234], [3.318, 9.413, 24.0], [6.82, 5.633, 22.613], [1.57, 10.56, 24.422], [10.163, 3.023, 20.361], [5.067, 10.559, 24.423], [1.566, 8.118, 24.375], [8.57, 5.306, 24.429], [4.982, 0.293, 19.052], [1.611, 0.541, 19.206], [6.819, 9.412, 24.003], [1.544, 2.05, 20.725], [1.569, 6.747, 22.905], [6.819, 0.379, 22.609], [3.316, 8.157, 22.42], [8.633, 1.635, 20.658], [4.315, 0.165, 16.844], [10.287, 7.12, 18.716], [4.786, 8.302, 16.604], [7.663, 6.945, 12.31], [0.108, 9.429, 16.115], [5.68, 2.115, 15.892], [3.282, 7.164, 18.6], [4.698, 4.313, 15.169], [2.476, 9.172, 16.11], [1.794, 0.887, 17.025], [6.954, 4.254, 16.022], [7.791, 3.778, 18.367], [0.839, 3.221, 16.664], [5.366, 0.771, 14.091], [7.824, 9.9, 15.342], [5.513, 3.559, 16.222], [9.185, 3.176, 16.34], [4.832, 2.621, 13.137], [8.222, 4.17, 16.913], [2.917, 0.138, 16.251], [8.481, 4.234, 20.668], [6.455, 9.3, 15.642], [5.272, 6.376, 17.019], [8.868, 8.853, 14.97]]}, "notes_on_the_results": {"known_limit": "Where our DFT code holds a lanthanide's 4f shell in the core, it uses pslibrary's PAW files with an added f projector. That projector was set by agreement with VASP, so a repeat in VASP isn't wholly independent. "}, "run_times": ["melt and quench of 2 cells with the learned potential PET-MAD, 64 runs (168 atoms): 2,572 to 6,268 s each on 4 vCPUs (AMD EPYC, Intel Xeon).", "r²SCAN relaxation in our DFT code, 128 runs (168 atoms): 143 to 1,090 s each on 16 vCPUs (AMD EPYC, Intel Xeon).", "HSE06 single point in our DFT code, 4 runs (168 atoms): 658 to 1,428 s each on 16 vCPUs (AMD EPYC, Intel Xeon)."]}